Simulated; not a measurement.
{"material": "amorphous Ga₀.₉Sc₀.₁O₁.₅ on GaN", "family": "amorphous insulators on GaN and silicon carbide", "design": {"channel": "GaN", "host": "Ga", "guest": "Sc", "share": 0.1, "nitrogen": 0}, "what": "one periodic stack of amorphous Ga₀.₉Sc₀.₁O₁.₅ and GaN(0001), with two interfaces", "formula": "Ga165Sc5H18N120O84", "method": "Quenched from the melt with the learned potential PET-MAD, and partly relaxed in r²SCAN with the channel's inner planes held. The barriers use this stack's line-up, HSE06 edges for the channel, and dielectric-dependent PBE0 edges for the vibrating glass. The channel is two mirrored halves, whose backs are capped with hydrogen and face each other across a gap.", "check_against_measurements": {"summary": "Barriers for holes were compared with 18 photoemission values from three groups, mostly of simple oxides on GaN. A change of insulator within one group's values was 0.63 eV off, against 1.03 eV for predicting no change, but among the metal oxides alone it was hardly better than predicting no change. Barriers for electrons failed the same check (1.6 eV off, no better than no change), and oxynitrides, the interface's own dipole and the other properties are unchecked.", "properties": {"barrier for holes": {"bar": "missed, with an error in a change of 0.63 eV, where 0.5 was allowed and predicting no change gives 1.03", "least_change_taken_as_resolved": "0.65 eV"}}, "failed": {"barrier for electrons": "an error in a change of 1.63 eV, against a bar of 0.50 and 1.60 for predicting no change"}}, "known_limit": "Against 12 measured cases on GaN and SiC, ten of this method's conduction edges were within about 0.8 eV, as often high as low. MgO's was about 3 eV too low, and that of an oxide of Al and Ti 1.5 eV too high. So a change in the barrier for electrons between insulators was no better than predicting none.", "caveats": ["By our own rule, a cell is partly crystallised if its cations' strongest Bragg peak is over half a perfect crystal's. Glassy ones have 0.15 to 0.4 of it, and some lie between.", "The hybrid's gaps of these glasses can miss those of real films by about 2 eV either way. Silica's is 9.9 eV against a measured 8.9 (Afanas'ev and Stesmans, 2000), and MgO's barriers on GaN are 2.3 eV for holes and 0.1 for electrons, against a measured 1.2 and 2.8 (Supardan and colleagues, 2019)."], "against_photoemission": "This very pair wasn't compared. In the check's Ga₂O₃ on GaN, the insulator's conduction edge over the channel's valence edge is 0.38 eV below one group's measured value, and the barrier for holes is within 0.1 eV of one group's measured value. This design may miss by another amount.", "quench_ps": 13.8, "partly_crystallised": false, "strongest_bragg_peak_of_the_cations": 0.312, "barriers_ev": {"electrons": 0.871, "holes": 0.842}, "r2scan_gap_at_one_k_point_ev": 2.26, "largest_force_left_ev_angstrom": 0.059, "structure_from_learned_potential": {"lattice_angstrom": [[9.567, 5.524, 0.0], [-9.567, 5.524, 0.0], [0.0, 0.0, 45.997]], "sites_fractional": [["Ga", 0.9989, 0.5011, 0.6124], ["Ga", 0.1647, 0.8364, 0.6131], ["Ga", 0.9998, 0.0009, 0.6101], ["Ga", 0.1642, 0.3345, 0.6082], ["Ga", 0.3342, 0.6699, 0.6093], ["Ga", 0.3334, 0.1673, 0.6063], ["Ga", 0.4979, 0.502, 0.6062], ["Ga", 0.6628, 0.8317, 0.61], ["Ga", 0.4969, 0.9971, 0.6093], ["Ga", 0.6691, 0.3328, 0.6115], ["Ga", 0.8274, 0.6674, 0.6091], ["Ga", 0.8303, 0.1637, 0.6128], ["N", 0.1643, 0.6701, 0.5974], ["N", 0.33, 0.9975, 0.596], ["N", 0.1649, 0.1677, 0.5953], ["N", 0.3297, 0.5014, 0.5945], ["N", 0.4992, 0.8343, 0.5951], ["N", 0.5041, 0.3349, 0.5955], ["N", 0.6643, 0.6682, 0.5945], ["N", 0.8316, 0.9995, 0.5969], ["N", 0.6654, 0.1647, 0.597], ["N", 0.8335, 0.5017, 0.5971], ["N", 0.9991, 0.8332, 0.5969], ["N", 0.9946, 0.3317, 0.5972], ["Ga", 0.1658, 0.6673, 0.5545], ["Ga", 0.3325, 0.9983, 0.5534], ["Ga", 0.1657, 0.1666, 0.553], ["Ga", 0.3325, 0.5005, 0.5527], ["Ga", 0.5, 0.8333, 0.5532], ["Ga", 0.5019, 0.3338, 0.5531], ["Ga", 0.6671, 0.6677, 0.5527], ["Ga", 0.8331, 0.0002, 0.5542], ["Ga", 0.667, 0.1664, 0.5542], ["Ga", 0.8337, 0.5, 0.5543], ["Ga", 0.0008, 0.8334, 0.5541], ["Ga", 0.9982, 0.333, 0.5542], ["N", 0.0, 0.5, 0.5396], ["N", 0.1667, 0.8333, 0.5396], ["N", 0.0, 0.0, 0.5396], ["N", 0.1667, 0.3333, 0.5396], ["N", 0.3333, 0.6667, 0.5396], ["N", 0.3333, 0.1667, 0.5396], ["N", 0.5, 0.5, 0.5396], ["N", 0.6667, 0.8333, 0.5396], ["N", 0.5, 0.0, 0.5396], ["N", 0.6667, 0.3333, 0.5396], ["N", 0.8333, 0.6667, 0.5396], ["N", 0.8333, 0.1667, 0.5396], ["Ga", 0.0, 0.5, 0.4971], ["Ga", 0.1667, 0.8333, 0.4971], ["Ga", 0.0, 0.0, 0.4971], ["Ga", 0.1667, 0.3333, 0.4971], ["Ga", 0.3333, 0.6667, 0.4971], ["Ga", 0.3333, 0.1667, 0.4971], ["Ga", 0.5, 0.5, 0.4971], ["Ga", 0.6667, 0.8333, 0.4971], ["Ga", 0.5, 0.0, 0.4971], ["Ga", 0.6667, 0.3333, 0.4971], ["Ga", 0.8333, 0.6667, 0.4971], ["Ga", 0.8333, 0.1667, 0.4971], ["N", 0.1667, 0.6667, 0.4831], ["N", 0.3333, 1.0, 0.4831], ["N", 0.1667, 0.1667, 0.4831], ["N", 0.3333, 0.5, 0.4831], ["N", 0.5, 0.8333, 0.4831], ["N", 0.5, 0.3333, 0.4831], ["N", 0.6667, 0.6667, 0.4831], ["N", 0.8333, 1.0, 0.4831], ["N", 0.6667, 0.1667, 0.4831], ["N", 0.8333, 0.5, 0.4831], ["N", 0.0, 0.8333, 0.4831], ["N", 1.0, 0.3333, 0.4831], ["Ga", 0.1667, 0.6667, 0.4406], ["Ga", 0.3333, 1.0, 0.4406], ["Ga", 0.1667, 0.1667, 0.4406], ["Ga", 0.3333, 0.5, 0.4406], ["Ga", 0.5, 0.8333, 0.4406], ["Ga", 0.5, 0.3333, 0.4406], ["Ga", 0.6667, 0.6667, 0.4406], ["Ga", 0.8333, 1.0, 0.4406], ["Ga", 0.6667, 0.1667, 0.4406], ["Ga", 0.8333, 0.5, 0.4406], ["Ga", 0.0, 0.8333, 0.4406], ["Ga", 1.0, 0.3333, 0.4406], ["N", 0.0, 0.5, 0.4267], ["N", 0.1667, 0.8333, 0.4267], ["N", 0.0, 0.0, 0.4267], ["N", 0.1667, 0.3333, 0.4267], ["N", 0.3333, 0.6667, 0.4267], ["N", 0.3333, 0.1667, 0.4267], ["N", 0.5, 0.5, 0.4267], ["N", 0.6667, 0.8333, 0.4267], ["N", 0.5, 0.0, 0.4267], ["N", 0.6667, 0.3333, 0.4267], ["N", 0.8333, 0.6667, 0.4267], ["N", 0.8333, 0.1667, 0.4267], ["Ga", 0.0, 0.5, 0.3841], ["Ga", 0.1667, 0.8333, 0.3841], ["Ga", 0.0, 0.0, 0.3841], ["Ga", 0.1667, 0.3333, 0.3841], ["Ga", 0.3333, 0.6667, 0.3841], ["Ga", 0.3333, 0.1667, 0.3841], ["Ga", 0.5, 0.5, 0.3841], ["Ga", 0.6667, 0.8333, 0.3841], ["Ga", 0.5, 0.0, 0.3841], ["Ga", 0.6667, 0.3333, 0.3841], ["Ga", 0.8333, 0.6667, 0.3841], ["Ga", 0.8333, 0.1667, 0.3841], ["N", 0.1667, 0.6667, 0.3702], ["N", 0.3333, 1.0, 0.3702], ["N", 0.1667, 0.1667, 0.3702], ["N", 0.3333, 0.5, 0.3702], ["N", 0.5, 0.8333, 0.3702], ["N", 0.5, 0.3333, 0.3702], ["N", 0.6667, 0.6667, 0.3702], ["N", 0.8333, 1.0, 0.3702], ["N", 0.6667, 0.1667, 0.3702], ["N", 0.8333, 0.5, 0.3702], ["N", 0.0, 0.8333, 0.3702], ["N", 1.0, 0.3333, 0.3702], ["H", 0.3333, 1.0, 0.348], ["H", 0.1667, 0.1667, 0.348], ["H", 0.3333, 0.5, 0.348], ["H", 0.5, 0.8333, 0.348], ["H", 0.6667, 0.6667, 0.348], ["H", 0.6667, 0.1667, 0.348], ["H", 0.8333, 0.5, 0.348], ["H", 0.0, 0.8333, 0.348], ["H", 1.0, 0.3333, 0.348], ["Ga", 0.0016, 0.503, 0.0004], ["Ga", 0.1726, 0.832, 0.9985], ["Ga", 0.0043, 0.0014, 0.0011], ["Ga", 0.1659, 0.3329, 0.0013], ["Ga", 0.34, 0.6665, 0.999], ["Ga", 0.331, 0.1668, 0.0017], ["Ga", 0.5048, 0.503, 0.0011], ["Ga", 0.6745, 0.8359, 0.9996], ["Ga", 0.4983, 0.9938, 0.0007], ["Ga", 0.6661, 0.3307, 0.0015], ["Ga", 0.8421, 0.6714, 0.9972], ["Ga", 0.8321, 0.1662, 0.0018], ["N", 0.1716, 0.6655, 0.0138], ["N", 0.334, 0.0002, 0.0135], ["N", 0.1665, 0.1678, 0.0153], ["N", 0.3347, 0.4983, 0.0137], ["N", 0.506, 0.8323, 0.0144], ["N", 0.5004, 0.3332, 0.0145], ["N", 0.6746, 0.6684, 0.0136], ["N", 0.8379, 0.0029, 0.0142], ["N", 0.6641, 0.1634, 0.0147], ["N", 0.8331, 0.5012, 0.013], ["N", 0.0069, 0.8347, 0.0136], ["N", 0.9993, 0.3352, 0.0143], ["Ga", 0.1679, 0.6668, 0.0561], ["Ga", 0.333, 0.9992, 0.0563], ["Ga", 0.1664, 0.1667, 0.0572], ["Ga", 0.3337, 0.5004, 0.0563], ["Ga", 0.5012, 0.8329, 0.0564], ["Ga", 0.4999, 0.3334, 0.0567], ["Ga", 0.6686, 0.6672, 0.056], ["Ga", 0.8337, 0.0001, 0.0566], ["Ga", 0.6659, 0.166, 0.0569], ["Ga", 0.8335, 0.5011, 0.056], ["Ga", 0.0009, 0.8329, 0.0559], ["Ga", 0.0, 0.3339, 0.0567], ["N", 0.0, 0.5, 0.0704], ["N", 0.1667, 0.8333, 0.0704], ["N", 0.0, 0.0, 0.0704], ["N", 0.1667, 0.3333, 0.0704], ["N", 0.3333, 0.6667, 0.0704], ["N", 0.3333, 0.1667, 0.0704], ["N", 0.5, 0.5, 0.0704], ["N", 0.6667, 0.8333, 0.0704], ["N", 0.5, 0.0, 0.0704], ["N", 0.6667, 0.3333, 0.0704], ["N", 0.8333, 0.6667, 0.0704], ["N", 0.8333, 0.1667, 0.0704], ["Ga", 0.0, 0.5, 0.1129], ["Ga", 0.1667, 0.8333, 0.1129], ["Ga", 0.0, 0.0, 0.1129], ["Ga", 0.1667, 0.3333, 0.1129], ["Ga", 0.3333, 0.6667, 0.1129], ["Ga", 0.3333, 0.1667, 0.1129], ["Ga", 0.5, 0.5, 0.1129], ["Ga", 0.6667, 0.8333, 0.1129], ["Ga", 0.5, 0.0, 0.1129], ["Ga", 0.6667, 0.3333, 0.1129], ["Ga", 0.8333, 0.6667, 0.1129], ["Ga", 0.8333, 0.1667, 0.1129], ["N", 0.1667, 0.6667, 0.1268], ["N", 0.3333, 1.0, 0.1268], ["N", 0.1667, 0.1667, 0.1268], ["N", 0.3333, 0.5, 0.1268], ["N", 0.5, 0.8333, 0.1268], ["N", 0.5, 0.3333, 0.1268], ["N", 0.6667, 0.6667, 0.1268], ["N", 0.8333, 1.0, 0.1268], ["N", 0.6667, 0.1667, 0.1268], ["N", 0.8333, 0.5, 0.1268], ["N", 0.0, 0.8333, 0.1268], ["N", 1.0, 0.3333, 0.1268], ["Ga", 0.1667, 0.6667, 0.1694], ["Ga", 0.3333, 1.0, 0.1694], ["Ga", 0.1667, 0.1667, 0.1694], ["Ga", 0.3333, 0.5, 0.1694], ["Ga", 0.5, 0.8333, 0.1694], ["Ga", 0.5, 0.3333, 0.1694], ["Ga", 0.6667, 0.6667, 0.1694], ["Ga", 0.8333, 1.0, 0.1694], ["Ga", 0.6667, 0.1667, 0.1694], ["Ga", 0.8333, 0.5, 0.1694], ["Ga", 0.0, 0.8333, 0.1694], ["Ga", 1.0, 0.3333, 0.1694], ["N", 0.0, 0.5, 0.1833], ["N", 0.1667, 0.8333, 0.1833], ["N", 0.0, 0.0, 0.1833], ["N", 0.1667, 0.3333, 0.1833], ["N", 0.3333, 0.6667, 0.1833], ["N", 0.3333, 0.1667, 0.1833], ["N", 0.5, 0.5, 0.1833], ["N", 0.6667, 0.8333, 0.1833], ["N", 0.5, 0.0, 0.1833], ["N", 0.6667, 0.3333, 0.1833], ["N", 0.8333, 0.6667, 0.1833], ["N", 0.8333, 0.1667, 0.1833], ["Ga", 0.0, 0.5, 0.2259], ["Ga", 0.1667, 0.8333, 0.2259], ["Ga", 0.0, 0.0, 0.2259], ["Ga", 0.1667, 0.3333, 0.2259], ["Ga", 0.3333, 0.6667, 0.2259], ["Ga", 0.3333, 0.1667, 0.2259], ["Ga", 0.5, 0.5, 0.2259], ["Ga", 0.6667, 0.8333, 0.2259], ["Ga", 0.5, 0.0, 0.2259], ["Ga", 0.6667, 0.3333, 0.2259], ["Ga", 0.8333, 0.6667, 0.2259], ["Ga", 0.8333, 0.1667, 0.2259], ["N", 0.1667, 0.6667, 0.2398], ["N", 0.3333, 1.0, 0.2398], ["N", 0.1667, 0.1667, 0.2398], ["N", 0.3333, 0.5, 0.2398], ["N", 0.5, 0.8333, 0.2398], ["N", 0.5, 0.3333, 0.2398], ["N", 0.6667, 0.6667, 0.2398], ["N", 0.8333, 1.0, 0.2398], ["N", 0.6667, 0.1667, 0.2398], ["N", 0.8333, 0.5, 0.2398], ["N", 0.0, 0.8333, 0.2398], ["N", 1.0, 0.3333, 0.2398], ["H", 0.3333, 1.0, 0.2619], ["H", 0.1667, 0.1667, 0.2619], ["H", 0.3333, 0.5, 0.2619], ["H", 0.5, 0.8333, 0.2619], ["H", 0.6667, 0.6667, 0.2619], ["H", 0.6667, 0.1667, 0.2619], ["H", 0.8333, 0.5, 0.2619], ["H", 0.0, 0.8333, 0.2619], ["H", 1.0, 0.3333, 0.2619], ["O", 0.8478, 0.8816, 0.693], ["Ga", 0.705, 0.8821, 0.8423], ["Ga", 0.6365, 0.9805, 0.7809], ["O", 0.7072, 0.8767, 0.8021], ["O", 0.4712, 0.3003, 0.9099], ["O", 0.1643, 0.7341, 0.7871], ["O", 0.3717, 0.8, 0.7042], ["O", 0.3321, 0.8965, 0.9031], ["O", 0.0143, 0.5015, 0.6525], ["O", 0.5029, 0.5528, 0.898], ["O", 0.9429, 0.8183, 0.792], ["O", 0.1266, 0.3068, 0.9613], ["O", 0.4733, 0.9637, 0.8024], ["O", 0.1105, 0.437, 0.8], ["O", 0.9842, 0.3072, 0.9076], ["O", 0.6351, 0.4855, 0.6895], ["Ga", 0.4485, 0.1012, 0.7777], ["O", 0.2273, 0.8518, 0.8465], ["O", 0.4935, 0.7969, 0.9103], ["Ga", 0.7657, 0.332, 0.7452], ["Ga", 0.6444, 0.1436, 0.9458], ["O", 0.6351, 0.0032, 0.6974], ["O", 0.622, 0.1349, 0.7561], ["Ga", 0.0554, 0.5354, 0.7735], ["O", 0.3193, 0.1968, 0.9618], ["Ga", 0.4894, 0.9677, 0.7265], ["Ga", 0.1778, 0.5155, 0.6651], ["O", 0.1681, 0.2863, 0.752], ["O", 0.1956, 0.2381, 0.9047], ["O", 0.3315, 0.6729, 0.6494], ["O", 0.5411, 0.6991, 0.6989], ["Ga", 0.1569, 0.1701, 0.9423], ["O", 0.4371, 0.5331, 0.7505], ["Ga", 0.5148, 0.3156, 0.7084], ["O", 0.7532, 0.2837, 0.854], ["O", 0.8878, 0.5344, 0.8151], ["Ga", 0.9612, 0.8218, 0.6711], ["Ga", 0.9202, 0.1799, 0.8248], ["O", 0.1737, 0.6317, 0.9146], ["O", 0.1847, 0.3504, 0.6488], ["Ga", 0.1717, 0.8877, 0.7677], ["O", 0.7498, 0.1369, 0.8074], ["O", 0.9954, 0.1285, 0.7948], ["O", 0.5233, 0.2416, 0.8068], ["Ga", 0.1119, 0.4672, 0.8909], ["O", 0.714, 0.8337, 0.9608], ["Ga", 0.49, 0.3938, 0.818], ["O", 0.4815, 0.1394, 0.6941], ["Ga", 0.8709, 0.4745, 0.852], ["O", 0.8167, 0.1375, 0.6536], ["Sc", 0.7065, 0.8441, 0.7249], ["O", 0.7349, 0.4868, 0.8762], ["Ga", 0.9736, 0.194, 0.7563], ["O", 0.5214, 0.5031, 0.9609], ["O", 0.4743, 0.9792, 0.6498], ["O", 0.0002, 0.9977, 0.6502], ["O", 0.0211, 0.0091, 0.9607], ["Ga", 0.3722, 0.6476, 0.7256], ["O", 0.6158, 0.6936, 0.8519], ["Ga", 0.9101, 0.0616, 0.6759], ["O", 0.9918, 0.4977, 0.9594], ["O", 0.3365, 0.4158, 0.8093], ["Ga", 0.8744, 0.8583, 0.9389], ["O", 0.7447, 0.6936, 0.7424], ["Ga", 0.7015, 0.6336, 0.8794], ["Ga", 0.5084, 0.9757, 0.8865], ["O", 0.6294, 0.2957, 0.9613], ["O", 0.4301, 0.3141, 0.8547], ["O", 0.3848, 0.6808, 0.9604], ["Ga", 0.1749, 0.7507, 0.8817], ["Sc", 0.5944, 0.2791, 0.8812], ["O", 0.337, 0.2969, 0.6995], ["Ga", 0.6012, 0.5347, 0.7591], ["O", 0.8343, 0.0058, 0.7521], ["O", 0.2415, 0.4942, 0.7], ["O", 0.5474, 0.8565, 0.7495], ["O", 0.2315, 0.5787, 0.7543], ["Ga", 0.344, 0.0264, 0.6661], ["O", 0.867, 0.0376, 0.8536], ["Ga", 0.3547, 0.8061, 0.9372], ["Sc", 0.2901, 0.0602, 0.8388], ["Ga", 0.9118, 0.6903, 0.7343], ["O", 0.6268, 0.1398, 0.907], ["O", 0.4807, 0.0956, 0.8577], ["O", 0.6412, 0.5454, 0.7997], ["Ga", 0.1864, 0.3155, 0.713], ["O", 0.2738, 0.4811, 0.874], ["Sc", 0.4516, 0.6859, 0.8712], ["Ga", 0.3688, 0.3708, 0.8883], ["O", 0.3521, 0.988, 0.7468], ["Ga", 0.4939, 0.3351, 0.9478], ["O", 0.8646, 0.7448, 0.853], ["O", 0.1641, 0.8776, 0.6543], ["Ga", 0.4914, 0.8232, 0.6721], ["O", 0.0603, 0.8621, 0.7374], ["O", 0.3281, 0.6617, 0.834], ["O", 0.7064, 0.328, 0.6508], ["Ga", 0.8367, 0.6651, 0.8139], ["O", 0.5589, 0.9002, 0.8569], ["O", 0.0541, 0.556, 0.8649], ["Ga", 0.6247, 0.6383, 0.6697], ["O", 0.4992, 0.982, 0.9604], ["O", 0.5914, 0.3658, 0.7457], ["O", 0.0056, 0.1871, 0.7047], ["Ga", 0.8014, 0.4823, 0.6785], ["Ga", 0.269, 0.4506, 0.7739], ["O", 0.818, 0.1869, 0.9614], ["O", 0.4839, 0.4959, 0.6463], ["Ga", 0.0403, 0.6762, 0.939], ["Ga", 0.0364, 0.1409, 0.878], ["O", 0.7674, 0.3289, 0.7038], ["Ga", 0.3019, 0.7942, 0.8157], ["O", 0.9287, 0.6608, 0.6941], ["O", 0.9016, 0.7081, 0.9579], ["O", 0.9628, 0.9836, 0.9054], ["Ga", 0.9934, 0.8755, 0.878], ["O", 0.8047, 0.6764, 0.6491], ["O", 0.9249, 0.3285, 0.7577], ["O", 0.2618, 0.0313, 0.7957], ["O", 0.1992, 0.8072, 0.9593], ["O", 0.6262, 0.7997, 0.6491], ["Ga", 0.8854, 0.9402, 0.7857], ["Ga", 0.6186, 0.1581, 0.8279], ["Ga", 0.2158, 0.4597, 0.8329], ["Sc", 0.5554, 0.6812, 0.9352], ["O", 0.035, 0.7642, 0.9021], ["O", 0.1244, 0.0404, 0.8597], ["O", 0.7431, 0.7314, 0.9133], ["O", 0.3412, 0.1772, 0.6466], ["Ga", 0.338, 0.3335, 0.6607], ["Ga", 0.9837, 0.3336, 0.946], ["O", 0.0624, 0.2888, 0.8505], ["Ga", 0.6852, 0.1728, 0.6773], ["O", 0.9, 0.5371, 0.7536]]}, "structure_after_r2scan": {"lattice_angstrom": [[9.567, 5.524, 0.0], [-9.567, 5.524, 0.0], [0.0, 0.0, 45.997]], "sites_fractional": [["Ga", 0.999, 0.501, 0.6126], ["Ga", 0.1654, 0.8367, 0.613], ["Ga", 0.0003, 0.0009, 0.61], ["Ga", 0.1649, 0.3347, 0.6082], ["Ga", 0.3343, 0.6697, 0.6094], ["Ga", 0.3339, 0.1676, 0.6065], ["Ga", 0.4985, 0.5021, 0.6064], ["Ga", 0.6629, 0.8314, 0.6099], ["Ga", 0.4976, 0.9972, 0.6091], ["Ga", 0.6698, 0.3327, 0.6114], ["Ga", 0.8281, 0.668, 0.6089], ["Ga", 0.8307, 0.1634, 0.6127], ["N", 0.1645, 0.6699, 0.5975], ["N", 0.3307, 0.9981, 0.5959], ["N", 0.1655, 0.1679, 0.5953], ["N", 0.3304, 0.5017, 0.5945], ["N", 0.4992, 0.834, 0.5951], ["N", 0.5045, 0.3349, 0.5955], ["N", 0.6645, 0.668, 0.5944], ["N", 0.8319, 0.9992, 0.5968], ["N", 0.6662, 0.1648, 0.5969], ["N", 0.8341, 0.5019, 0.5972], ["N", 1.0, 0.8335, 0.5967], ["N", 0.9951, 0.3319, 0.5972], ["Ga", 0.1658, 0.6673, 0.5546], ["Ga", 0.3325, 0.9984, 0.5535], ["Ga", 0.1658, 0.1668, 0.5531], ["Ga", 0.3326, 0.5006, 0.5528], ["Ga", 0.5, 0.8332, 0.5532], ["Ga", 0.5018, 0.3338, 0.5532], ["Ga", 0.6669, 0.6676, 0.5527], ["Ga", 0.833, 0.0003, 0.5542], ["Ga", 0.6671, 0.1665, 0.5542], ["Ga", 0.8338, 0.5001, 0.5543], ["Ga", 0.0008, 0.8335, 0.5541], ["Ga", 0.9984, 0.3331, 0.5543], ["N", 0.0, 0.5, 0.5396], ["N", 0.1667, 0.8333, 0.5396], ["N", 0.0, 0.0, 0.5396], ["N", 0.1667, 0.3333, 0.5396], ["N", 0.3333, 0.6667, 0.5396], ["N", 0.3333, 0.1667, 0.5396], ["N", 0.5, 0.5, 0.5396], ["N", 0.6667, 0.8333, 0.5396], ["N", 0.5, 0.0, 0.5396], ["N", 0.6667, 0.3333, 0.5396], ["N", 0.8333, 0.6667, 0.5396], ["N", 0.8333, 0.1667, 0.5396], ["Ga", 0.0, 0.5, 0.4971], ["Ga", 0.1667, 0.8333, 0.4971], ["Ga", 0.0, 0.0, 0.4971], ["Ga", 0.1667, 0.3333, 0.4971], ["Ga", 0.3333, 0.6667, 0.4971], ["Ga", 0.3333, 0.1667, 0.4971], ["Ga", 0.5, 0.5, 0.4971], ["Ga", 0.6667, 0.8333, 0.4971], ["Ga", 0.5, 0.0, 0.4971], ["Ga", 0.6667, 0.3333, 0.4971], ["Ga", 0.8333, 0.6667, 0.4971], ["Ga", 0.8333, 0.1667, 0.4971], ["N", 0.1667, 0.6667, 0.4831], ["N", 0.3333, 1.0, 0.4831], ["N", 0.1667, 0.1667, 0.4831], ["N", 0.3333, 0.5, 0.4831], ["N", 0.5, 0.8333, 0.4831], ["N", 0.5, 0.3333, 0.4831], ["N", 0.6667, 0.6667, 0.4831], ["N", 0.8333, 1.0, 0.4831], ["N", 0.6667, 0.1667, 0.4831], ["N", 0.8333, 0.5, 0.4831], ["N", 0.0, 0.8333, 0.4831], ["N", 1.0, 0.3333, 0.4831], ["Ga", 0.1667, 0.6667, 0.4406], ["Ga", 0.3333, 1.0, 0.4406], ["Ga", 0.1667, 0.1667, 0.4406], ["Ga", 0.3333, 0.5, 0.4406], ["Ga", 0.5, 0.8333, 0.4406], ["Ga", 0.5, 0.3333, 0.4406], ["Ga", 0.6667, 0.6667, 0.4406], ["Ga", 0.8333, 1.0, 0.4406], ["Ga", 0.6667, 0.1667, 0.4406], ["Ga", 0.8333, 0.5, 0.4406], ["Ga", 0.0, 0.8333, 0.4406], ["Ga", 1.0, 0.3333, 0.4406], ["N", 0.0, 0.5, 0.4267], ["N", 0.1667, 0.8333, 0.4267], ["N", 0.0, 0.0, 0.4267], ["N", 0.1667, 0.3333, 0.4267], ["N", 0.3333, 0.6667, 0.4267], ["N", 0.3333, 0.1667, 0.4267], ["N", 0.5, 0.5, 0.4267], ["N", 0.6667, 0.8333, 0.4267], ["N", 0.5, 0.0, 0.4267], ["N", 0.6667, 0.3333, 0.4267], ["N", 0.8333, 0.6667, 0.4267], ["N", 0.8333, 0.1667, 0.4267], ["Ga", 0.0, 0.5, 0.3841], ["Ga", 0.1667, 0.8333, 0.3841], ["Ga", 0.0, 0.0, 0.3841], ["Ga", 0.1667, 0.3333, 0.3841], ["Ga", 0.3333, 0.6667, 0.3841], ["Ga", 0.3333, 0.1667, 0.3841], ["Ga", 0.5, 0.5, 0.3841], ["Ga", 0.6667, 0.8333, 0.3841], ["Ga", 0.5, 0.0, 0.3841], ["Ga", 0.6667, 0.3333, 0.3841], ["Ga", 0.8333, 0.6667, 0.3841], ["Ga", 0.8333, 0.1667, 0.3841], ["N", 0.1667, 0.6667, 0.3702], ["N", 0.3333, 1.0, 0.3702], ["N", 0.1667, 0.1667, 0.3702], ["N", 0.3333, 0.5, 0.3702], ["N", 0.5, 0.8333, 0.3702], ["N", 0.5, 0.3333, 0.3702], ["N", 0.6667, 0.6667, 0.3702], ["N", 0.8333, 1.0, 0.3702], ["N", 0.6667, 0.1667, 0.3702], ["N", 0.8333, 0.5, 0.3702], ["N", 0.0, 0.8333, 0.3702], ["N", 1.0, 0.3333, 0.3702], ["H", 0.3333, 1.0, 0.348], ["H", 0.1667, 0.1667, 0.348], ["H", 0.3333, 0.5, 0.348], ["H", 0.5, 0.8333, 0.348], ["H", 0.6667, 0.6667, 0.348], ["H", 0.6667, 0.1667, 0.348], ["H", 0.8333, 0.5, 0.348], ["H", 0.0, 0.8333, 0.348], ["H", 1.0, 0.3333, 0.348], ["Ga", 0.0004, 0.5024, 0.0002], ["Ga", 0.1715, 0.8314, 0.9983], ["Ga", 0.0033, 0.0006, 0.001], ["Ga", 0.1644, 0.332, 0.0009], ["Ga", 0.3385, 0.6658, 0.999], ["Ga", 0.3296, 0.1664, 0.0013], ["Ga", 0.5039, 0.5024, 0.0009], ["Ga", 0.6731, 0.8351, 0.9996], ["Ga", 0.4974, 0.9933, 0.0003], ["Ga", 0.6647, 0.3299, 0.0011], ["Ga", 0.8409, 0.6708, 0.9971], ["Ga", 0.8309, 0.1657, 0.0014], ["N", 0.1702, 0.665, 0.0137], ["N", 0.3332, 0.9999, 0.0132], ["N", 0.1656, 0.1675, 0.0152], ["N", 0.3336, 0.4974, 0.0136], ["N", 0.5047, 0.832, 0.0143], ["N", 0.4994, 0.3324, 0.0144], ["N", 0.6736, 0.6678, 0.0136], ["N", 0.837, 0.0027, 0.0141], ["N", 0.6634, 0.163, 0.0145], ["N", 0.8319, 0.5004, 0.0128], ["N", 0.006, 0.8341, 0.0135], ["N", 0.9981, 0.3346, 0.0141], ["Ga", 0.1677, 0.6667, 0.056], ["Ga", 0.3329, 0.9994, 0.0561], ["Ga", 0.1663, 0.1667, 0.057], ["Ga", 0.3334, 0.5001, 0.0562], ["Ga", 0.5009, 0.833, 0.0563], ["Ga", 0.4999, 0.3334, 0.0566], ["Ga", 0.6685, 0.6672, 0.0559], ["Ga", 0.8336, 0.0, 0.0565], ["Ga", 0.6658, 0.1658, 0.0567], ["Ga", 0.8332, 0.501, 0.0559], ["Ga", 0.0009, 0.8329, 0.0559], ["Ga", 0.9999, 0.3339, 0.0565], ["N", 0.0, 0.5, 0.0704], ["N", 0.1667, 0.8333, 0.0704], ["N", 0.0, 0.0, 0.0704], ["N", 0.1667, 0.3333, 0.0704], ["N", 0.3333, 0.6667, 0.0704], ["N", 0.3333, 0.1667, 0.0704], ["N", 0.5, 0.5, 0.0704], ["N", 0.6667, 0.8333, 0.0704], ["N", 0.5, 0.0, 0.0704], ["N", 0.6667, 0.3333, 0.0704], ["N", 0.8333, 0.6667, 0.0704], ["N", 0.8333, 0.1667, 0.0704], ["Ga", 0.0, 0.5, 0.1129], ["Ga", 0.1667, 0.8333, 0.1129], ["Ga", 0.0, 0.0, 0.1129], ["Ga", 0.1667, 0.3333, 0.1129], ["Ga", 0.3333, 0.6667, 0.1129], ["Ga", 0.3333, 0.1667, 0.1129], ["Ga", 0.5, 0.5, 0.1129], ["Ga", 0.6667, 0.8333, 0.1129], ["Ga", 0.5, 0.0, 0.1129], ["Ga", 0.6667, 0.3333, 0.1129], ["Ga", 0.8333, 0.6667, 0.1129], ["Ga", 0.8333, 0.1667, 0.1129], ["N", 0.1667, 0.6667, 0.1268], ["N", 0.3333, 1.0, 0.1268], ["N", 0.1667, 0.1667, 0.1268], ["N", 0.3333, 0.5, 0.1268], ["N", 0.5, 0.8333, 0.1268], ["N", 0.5, 0.3333, 0.1268], ["N", 0.6667, 0.6667, 0.1268], ["N", 0.8333, 1.0, 0.1268], ["N", 0.6667, 0.1667, 0.1268], ["N", 0.8333, 0.5, 0.1268], ["N", 0.0, 0.8333, 0.1268], ["N", 1.0, 0.3333, 0.1268], ["Ga", 0.1667, 0.6667, 0.1694], ["Ga", 0.3333, 1.0, 0.1694], ["Ga", 0.1667, 0.1667, 0.1694], ["Ga", 0.3333, 0.5, 0.1694], ["Ga", 0.5, 0.8333, 0.1694], ["Ga", 0.5, 0.3333, 0.1694], ["Ga", 0.6667, 0.6667, 0.1694], ["Ga", 0.8333, 1.0, 0.1694], ["Ga", 0.6667, 0.1667, 0.1694], ["Ga", 0.8333, 0.5, 0.1694], ["Ga", 0.0, 0.8333, 0.1694], ["Ga", 1.0, 0.3333, 0.1694], ["N", 0.0, 0.5, 0.1833], ["N", 0.1667, 0.8333, 0.1833], ["N", 0.0, 0.0, 0.1833], ["N", 0.1667, 0.3333, 0.1833], ["N", 0.3333, 0.6667, 0.1833], ["N", 0.3333, 0.1667, 0.1833], ["N", 0.5, 0.5, 0.1833], ["N", 0.6667, 0.8333, 0.1833], ["N", 0.5, 0.0, 0.1833], ["N", 0.6667, 0.3333, 0.1833], ["N", 0.8333, 0.6667, 0.1833], ["N", 0.8333, 0.1667, 0.1833], ["Ga", 0.0, 0.5, 0.2259], ["Ga", 0.1667, 0.8333, 0.2259], ["Ga", 0.0, 0.0, 0.2259], ["Ga", 0.1667, 0.3333, 0.2259], ["Ga", 0.3333, 0.6667, 0.2259], ["Ga", 0.3333, 0.1667, 0.2259], ["Ga", 0.5, 0.5, 0.2259], ["Ga", 0.6667, 0.8333, 0.2259], ["Ga", 0.5, 0.0, 0.2259], ["Ga", 0.6667, 0.3333, 0.2259], ["Ga", 0.8333, 0.6667, 0.2259], ["Ga", 0.8333, 0.1667, 0.2259], ["N", 0.1667, 0.6667, 0.2398], ["N", 0.3333, 1.0, 0.2398], ["N", 0.1667, 0.1667, 0.2398], ["N", 0.3333, 0.5, 0.2398], ["N", 0.5, 0.8333, 0.2398], ["N", 0.5, 0.3333, 0.2398], ["N", 0.6667, 0.6667, 0.2398], ["N", 0.8333, 1.0, 0.2398], ["N", 0.6667, 0.1667, 0.2398], ["N", 0.8333, 0.5, 0.2398], ["N", 0.0, 0.8333, 0.2398], ["N", 1.0, 0.3333, 0.2398], ["H", 0.3333, 1.0, 0.2619], ["H", 0.1667, 0.1667, 0.2619], ["H", 0.3333, 0.5, 0.2619], ["H", 0.5, 0.8333, 0.2619], ["H", 0.6667, 0.6667, 0.2619], ["H", 0.6667, 0.1667, 0.2619], ["H", 0.8333, 0.5, 0.2619], ["H", 0.0, 0.8333, 0.2619], ["H", 1.0, 0.3333, 0.2619], ["O", 0.8492, 0.8831, 0.6928], ["Ga", 0.7001, 0.8816, 0.8423], ["Ga", 0.6325, 0.9805, 0.7807], ["O", 0.7033, 0.8777, 0.802], ["O", 0.4662, 0.2989, 0.9095], ["O", 0.1624, 0.7356, 0.7866], ["O", 0.3725, 0.8, 0.7038], ["O", 0.3291, 0.8956, 0.9025], ["O", 0.0138, 0.5011, 0.6529], ["O", 0.4987, 0.5526, 0.898], ["O", 0.9387, 0.8193, 0.7916], ["O", 0.1217, 0.3041, 0.9611], ["O", 0.4695, 0.9642, 0.8019], ["O", 0.1098, 0.4405, 0.7993], ["O", 0.9791, 0.3079, 0.9071], ["O", 0.6412, 0.4866, 0.689], ["Ga", 0.445, 0.1007, 0.777], ["O", 0.2238, 0.8543, 0.8461], ["O", 0.4889, 0.7938, 0.9104], ["Ga", 0.7654, 0.3323, 0.745], ["Ga", 0.6411, 0.1423, 0.9451], ["O", 0.6356, 0.0025, 0.6972], ["O", 0.619, 0.1342, 0.7555], ["Ga", 0.0561, 0.5386, 0.7727], ["O", 0.3155, 0.1966, 0.9616], ["Ga", 0.4891, 0.9677, 0.7262], ["Ga", 0.1783, 0.515, 0.6653], ["O", 0.1678, 0.2875, 0.7522], ["O", 0.1918, 0.2397, 0.9045], ["O", 0.3317, 0.6722, 0.6494], ["O", 0.5431, 0.6993, 0.6987], ["Ga", 0.1527, 0.1682, 0.9418], ["O", 0.4368, 0.5343, 0.7504], ["Ga", 0.5194, 0.3176, 0.7079], ["O", 0.7492, 0.2863, 0.8531], ["O", 0.8852, 0.5384, 0.815], ["Ga", 0.9622, 0.8228, 0.671], ["Ga", 0.9131, 0.179, 0.8251], ["O", 0.1693, 0.6319, 0.9144], ["O", 0.1869, 0.3518, 0.6487], ["Ga", 0.1696, 0.8885, 0.7671], ["O", 0.7454, 0.138, 0.807], ["O", 0.9915, 0.1296, 0.7953], ["O", 0.519, 0.2425, 0.806], ["Ga", 0.1079, 0.468, 0.8905], ["O", 0.7107, 0.8317, 0.9608], ["Ga", 0.4864, 0.3949, 0.8176], ["O", 0.484, 0.1401, 0.6938], ["Ga", 0.8673, 0.4772, 0.8516], ["O", 0.8174, 0.137, 0.6534], ["Sc", 0.7077, 0.846, 0.7247], ["O", 0.7314, 0.4887, 0.876], ["Ga", 0.9736, 0.196, 0.7572], ["O", 0.5198, 0.5016, 0.9608], ["O", 0.4763, 0.9799, 0.6495], ["O", 0.0025, 0.9986, 0.65], ["O", 0.0185, 0.0077, 0.9607], ["Ga", 0.3737, 0.6485, 0.7255], ["O", 0.6107, 0.6929, 0.8517], ["Ga", 0.9123, 0.0624, 0.6755], ["O", 0.9889, 0.4967, 0.9593], ["O", 0.3341, 0.4184, 0.8092], ["Ga", 0.8711, 0.8577, 0.9388], ["O", 0.7433, 0.6929, 0.7415], ["Ga", 0.6988, 0.6357, 0.8791], ["Ga", 0.5039, 0.9782, 0.8857], ["O", 0.6249, 0.293, 0.961], ["O", 0.4275, 0.3163, 0.8543], ["O", 0.3801, 0.6787, 0.9603], ["Ga", 0.1704, 0.7517, 0.8813], ["Sc", 0.5907, 0.281, 0.8806], ["O", 0.3415, 0.2998, 0.6997], ["Ga", 0.6007, 0.5354, 0.7587], ["O", 0.8347, 0.0079, 0.7519], ["O", 0.2433, 0.4935, 0.7001], ["O", 0.5471, 0.8568, 0.7491], ["O", 0.2315, 0.5814, 0.7536], ["Ga", 0.3466, 0.0271, 0.6659], ["O", 0.8614, 0.0375, 0.8538], ["Ga", 0.3513, 0.8038, 0.9367], ["Sc", 0.2861, 0.0618, 0.8382], ["Ga", 0.9111, 0.6912, 0.7338], ["O", 0.6224, 0.1409, 0.9064], ["O", 0.4774, 0.0973, 0.8571], ["O", 0.6383, 0.5461, 0.7994], ["Ga", 0.1887, 0.3149, 0.7133], ["O", 0.2696, 0.4805, 0.8737], ["Sc", 0.4464, 0.6856, 0.8714], ["Ga", 0.3649, 0.3712, 0.888], ["O", 0.3493, 0.986, 0.7461], ["Ga", 0.49, 0.3332, 0.9473], ["O", 0.862, 0.749, 0.8529], ["O", 0.1664, 0.8788, 0.6541], ["Ga", 0.4935, 0.8231, 0.6721], ["O", 0.057, 0.8649, 0.7372], ["O", 0.3218, 0.6628, 0.8345], ["O", 0.7088, 0.3271, 0.6506], ["Ga", 0.8333, 0.6681, 0.8138], ["O", 0.5537, 0.8989, 0.8569], ["O", 0.0497, 0.5576, 0.8648], ["Ga", 0.6277, 0.6391, 0.6697], ["O", 0.4976, 0.9806, 0.9601], ["O", 0.5927, 0.367, 0.7453], ["O", 0.01, 0.1883, 0.7038], ["Ga", 0.8074, 0.4817, 0.6784], ["Ga", 0.2686, 0.454, 0.7737], ["O", 0.8148, 0.1861, 0.961], ["O", 0.4865, 0.4959, 0.6464], ["Ga", 0.0374, 0.6762, 0.9387], ["Ga", 0.0321, 0.1428, 0.8779], ["O", 0.7681, 0.3275, 0.7037], ["Ga", 0.2982, 0.7956, 0.8156], ["O", 0.9316, 0.662, 0.6938], ["O", 0.8983, 0.7068, 0.9577], ["O", 0.9602, 0.9864, 0.9058], ["Ga", 0.991, 0.8788, 0.8781], ["O", 0.8065, 0.6807, 0.6486], ["O", 0.9238, 0.329, 0.7573], ["O", 0.2589, 0.0317, 0.795], ["O", 0.1964, 0.8056, 0.9592], ["O", 0.6266, 0.7994, 0.6489], ["Ga", 0.8818, 0.9417, 0.7858], ["Ga", 0.615, 0.1617, 0.827], ["Ga", 0.2115, 0.4606, 0.8327], ["Sc", 0.5516, 0.6789, 0.9352], ["O", 0.0322, 0.7661, 0.902], ["O", 0.1215, 0.0436, 0.8597], ["O", 0.7395, 0.7326, 0.913], ["O", 0.3423, 0.1776, 0.6467], ["Ga", 0.3395, 0.3344, 0.6609], ["Ga", 0.9805, 0.333, 0.9456], ["O", 0.0569, 0.2899, 0.8502], ["Ga", 0.6856, 0.1718, 0.6771], ["O", 0.9005, 0.5386, 0.7529]]}, "definitions": "The barrier for holes is the channel's valence edge less the insulator's, and that for electrons is the insulator's conduction edge less the channel's. By our own rule, the glass's valence edge passes over one filled level for every 20 anions, which in oxides usually puts it 0.2 to 0.7 eV under the highest, and with nitrogen can put it further. Its conduction edge passes over up to as many empty levels that are spread over fewer than ten atoms.", "run_times": ["r²SCAN and HSE06 on the channel's crystal (4 atoms): 11 s on 16 vCPUs (Intel Xeon).", "melt, quench and vibrations of the glass with PET-MAD, 6 runs (125 atoms): 2,678 to 3,683 s each on 4 vCPUs (AMD EPYC).", "r²SCAN relaxation of the glass in the DFT code, 6 runs (125 atoms): 161 to 437 s each on 16 vCPUs (AMD EPYC, Intel Xeon).", "levels of the glass in the DFT code, once with HSE06 and twice with dielectric-dependent PBE0, 6 runs (125 atoms): 468 to 979 s each on 16 vCPUs (AMD EPYC, Intel Xeon).", "melt and quench of the insulator on the channel with PET-MAD, 10 runs (302 atoms): 877 to 12,246 s each on 16 vCPUs (AMD EPYC, Intel Xeon).", "r²SCAN relaxation of the stack in the DFT code, 10 runs (392 atoms): 328 to 1,201 s each on 16 vCPUs (AMD EPYC, Intel Xeon)."]}